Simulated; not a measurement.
{"property": "capture of carriers at a defect's level", "host": "Hf₀.₅Zr₀.₅O₂ in hafnia's polar orthorhombic form, with Hf and Zr in alternate (001) planes", "formula": "HfZrO4", "space_group": "Pc", "defect": "Ga on a site of Hf next to Si on a site of Hf", "symbol": "Ga_Hf–Si_Hf", "level": "(+2/+1)", "series": ["Capture at the levels of Ga_Hf–Si_Hf in Hf₀.₅Zr₀.₅O₂ in hafnia's polar orthorhombic form, with Hf and Zr in alternate (001) planes", "Capture at the (+2/+1) level of Ga_Hf in Hf₀.₅Zr₀.₅O₂ in hafnia's polar orthorhombic form, with Hf and Zr in alternate (001) planes, alone and with a neighbouring defect", "Capture at the (+2/+1) level of Si_Hf in Hf₀.₅Zr₀.₅O₂ in hafnia's polar orthorhombic form, with Hf and Zr in alternate (001) planes, alone and with a neighbouring defect"], "method": "Every value is calculated by DFT, and not measured, in our plane-wave PAW DFT code. Each is under its method's name: the screened hybrid HSE06; DD-r²SCAN, which is r²SCAN with a share of 1/ε∞ = 0.205 of unscreened exact exchange; the middle-range hybrid HISS; or plain r²SCAN, whose gap is too narrow. The cell has 144 sites, on r²SCAN's lattice, with one mean-value k-point and smooth cutoffs centred on 510 eV (HSE06 and HISS) and 540 eV (DD-r²SCAN and r²SCAN). Each charge's start came from a search of many sites, shapes and spins in r²SCAN and HSE06, on an earlier build. HSE06 relaxed those starts. To find two states that a downhill path joins, one charge's structure is then given the other charge and relaxed. Each method relaxed both states at those spins, and followed each along the line through the minima, with closed shells kept unpolarised. Lower electronic states were searched for at both minima's structures, and not at the other points. The points take a looser SCF tolerance than the default, which moved a test's energy by under 0.2 meV. Where the carrier leaves its orbital on the defect, the difference of the two curves is extended as a straight line. Levels have Kumagai and Oba's correction (Phys. Rev. B 89, 195205), and count from that method's own band edges. The ions beyond the cell are added, as a second vibration that a point charge displaces, to the relaxation energies, Huang–Rhys factors, light, barriers and cross-sections. Cross-sections follow Alkauskas, Yan and Van de Walle (Phys. Rev. B 90, 075202), on each method's anharmonic curves. All take HSE06's electron–phonon coupling with the bands within 26 meV of the edge, uncorrected for the cell's charge, and a point charge's Sommerfeld factor at HSE06's harmonic mean mass. That analysis is by our own code. There is no spin–orbit coupling, dispersion term, vibrational entropy or narrowing of the gap by vibrations.", "lab_check": {"result": "This kind missed most of the marks that were set before it was compared with measurements. Only its levels passed. The figures are HSE06's, mostly for Si, Ge and GaN, and no gate oxide or silicon nitride was checked.", "levels": "Passed in HSE06 and DD-r²SCAN, and missed in the other two. 55 of 57 were found, and missed by 0.13 eV on average (10% of the gap), and by up to 0.67. DD-r²SCAN's missed by 0.13, HISS's by 0.18 and r²SCAN's by 0.28. Differences within a host missed by 0.14 eV, which is 90% of their mean size, though those over 0.2 eV had the right sign in 93% of pairs. The only three in oxides (Ga₂O₃ and ZnO) were all about 0.4 eV too shallow (34 to 71% of their depth). HSE06's gaps of GaN and AlN are 8% too narrow, and the other hybrids' 5 to 16% too wide. Oxides' gaps may be further off.", "relaxation_energies": "Missed. 20 were too large by 0.17 eV on average (53% of the measured mean), as an offset and not a factor, and the other hybrids' were larger still. In GaN about 0.07 eV of that comes from how the measured ones are defined. Changes within a host were good to 28%, and those over 0.1 eV had the right sign in 96% of pairs. Ten phonon energies were 37% too low, largely as they leave out the ions beyond the cell.", "light": "Missed. All 16 energies were too low, by 0.45 eV on average (17%; DD-r²SCAN's missed by 12% and HISS's by 11%) and by up to 1.3 in ZnO, though changes over 0.2 eV within a host all had the right sign. Ten widths in GaN were within 11% on average, but their order was unreliable.", "cross_sections": "Missed badly. 30 of 44 got a value. The 16 that release under three times their relaxation energy were off by a median factor of 10, and by up to 10⁵. The other 14 were off by a median factor of about 6,000, and by up to 10¹⁰ or more, nearly all too low, as were all 7 at attractive centres.", "barriers": "Missed. The cross-sections' own had a value for only 11, which missed by 0.02 eV on average, or as much as their size. Of the 16 classical barriers on the curves, 8 were under 0.1 eV, and the rest were 0.12 to 2.3 eV. So a high barrier or a small cross-section here doesn't show that the real capture is slow."}, "known_error": "A random sample, of 69 levels of 25 defects, was repeated in HSE06 in a cell about twice as large, at one k-point. In gaps over 2 eV the levels moved by 0.3% of the gap on average, the relaxation energies by 1.5% of their mean and the barriers by 5% of theirs. In narrower gaps those were 1.3%, 7% and 27%, the last mostly in a few cases. Cross-sections typically moved under twofold, but at worst by over 10⁵ (in Ge). By the later, fuller set of those repeats, about one in nine distances between the minima, and one in seven Huang–Rhys factors, moved by 10% or more. Searching 26 crossings in all coordinates changed their barriers by about 20% of their mean, and lowered 5 by over 0.1 eV. In a small cell, VASP's HSE06 repeated 172 sums of the two relaxation energies to 0.3% of their mean in the wider gaps, and to 0.5% in the narrower. In one more it ended in another electronic state, and was 55% higher. A barrier that rests on an extended curve is rough. Searching 61 defects again, with three times the random moves, found a lower state at 7 of their 183 stable charges (4%).", "definitions": "Q is the mass-weighted distance along the straight line from the higher charge's minimum (x = 0) to the lower's (x = 1). A charge's relaxation energy is its energy at the other's structure above its own minimum. Its phonon energy is from the cell's curvature along Q about that minimum, and its Huang–Rhys factor counts the phonons in its relaxation. A barrier on the curves is the least classical energy at which the two states meet, with the carrier at its band's edge. Tunnelling or a crossing off the line can make a real activation energy far lower, and a repulsive centre's field adds to it. Marcus's is (released − λ)²/4λ, for the mean relaxation energy λ, where the two are within twofold. A capture is inverted if it releases more than the final charge's relaxation energy. Light's energies are vertical ones, between the level and that band's edge. They're given where they lie in the gap and both charges keep the carrier on the defect, and don't show that it glows. A width is at half height, for a Gaussian. It takes one vibration along the line for all those in the cell, and so is narrower than they would give wherever soft and stiff ones both take part. A cross-section is for direct capture by many phonons alone, into one final structure, and is the coefficient over √(3kT/m), with the density-of-states mass. It leaves out capture through excited or hydrogen-like states, other vibrations, Auger capture and light, so a real one can be far larger. The carrier is taken to be in its band, though many oxides trap holes by themselves. A host's atom between the sites, with an empty site beside it, has sometimes just swung aside by about 1 Å, with its bonds whole. A small v is a vacancy.", "notes_with_values_in_HSE06_unless_they_name_another_method": ["In this host HSE06 traps a hole with no defect, about 0.35 eV from its band's edge. So a defect binds one only by as much as its level is deeper than that.", "Some of these results are doubtful; see the notes after them."], "band_gap_eV": {"HSE06": 5.62, "DD-r²SCAN": 6.33, "HISS": 6.49, "r²SCAN": 4.47}, "level_above_valence_band_eV": {"HSE06": 0.59, "DD-r²SCAN": 0.99, "HISS": 1.09, "r²SCAN": 0.0}, "distance_between_the_minima_u½Å": {"HSE06": 3.27, "DD-r²SCAN": 3.43, "HISS": 3.6, "r²SCAN": 2.63}, "longest_move_of_an_atom_Å": {"HSE06": 0.22, "DD-r²SCAN": 0.24, "HISS": 0.27, "r²SCAN": 0.17}, "part_of_each_relaxation_energy_from_ions_beyond_the_cell_eV": 0.29, "states": [{"charge": 2, "net_spin_μB": 3, "structure_in_HSE06": "One Ga lies on a 7-fold site of Hf, with 6 O at 1.95 to 2.06 Å. One Si lies 0.39 Å from a 7-fold site of Hf, with 6 O at 1.76 to 1.86 Å. Those two atoms are 3.48 Å apart.", "relaxation_is_a_rough_one_from_an_extended_curve_in": "HSE06, DD-r²SCAN, HISS and r²SCAN", "relaxation_energy_eV": {"HSE06": 1.1, "DD-r²SCAN": 1.26, "HISS": 1.49, "r²SCAN": 0.78}, "phonon_energy_meV": {"HSE06": 27, "DD-r²SCAN": 28, "HISS": 28, "r²SCAN": 25}, "Huang_Rhys_factor": {"HSE06": 34.0, "DD-r²SCAN": 39.0, "HISS": 46.0, "r²SCAN": 23.0}}, {"charge": 1, "net_spin_μB": 2, "structure_in_HSE06": "One Ga lies on a 7-fold site of Hf, with 6 O at 1.93 to 2.29 Å. One Si lies 0.39 Å from a 7-fold site of Hf, with 6 O at 1.75 to 1.87 Å. Those two atoms are 3.55 Å apart.", "relaxation_energy_eV": {"HSE06": 1.39, "DD-r²SCAN": 1.47, "HISS": 1.58, "r²SCAN": 0.95}, "phonon_energy_meV": {"HSE06": 31, "DD-r²SCAN": 31, "HISS": 31, "r²SCAN": 32}, "Huang_Rhys_factor": {"HSE06": 39.0, "DD-r²SCAN": 42.0, "HISS": 45.0, "r²SCAN": 24.0}}], "electron_capture": {"reaction": "Ga_Hf–Si_Hf(+2) + e⁻ → Ga_Hf–Si_Hf(+1)", "centre": "attractive", "energy_released_eV": {"HSE06": 5.03, "DD-r²SCAN": 5.34, "HISS": 5.4, "r²SCAN": 4.46}, "barrier_rests_on_an_extended_curve_in": "HSE06, DD-r²SCAN, HISS and r²SCAN", "barrier_on_the_curves_eV": {"HSE06": "over 2.5", "DD-r²SCAN": "over 2.5", "HISS": "over 2.5", "r²SCAN": "over 2.5"}, "Marcus's_barrier_eV": {"HSE06": "over 2.5", "DD-r²SCAN": "over 2.5", "HISS": 2.44, "r²SCAN": "over 2.5"}, "emitted_light_eV": {"HSE06": 3.64, "DD-r²SCAN": 3.87, "HISS": 3.82, "r²SCAN": 3.51}, "its_width_at_0_K_eV": {"HSE06": 0.54, "DD-r²SCAN": 0.55, "HISS": 0.57, "r²SCAN": 0.44}, "doubts_on_the_cross_section": "In HSE06 the capture releases over three times its relaxation energy, where one vibration gives far too little, and other routes usually take over. An attractive centre often captures much faster through its hydrogen-like states.", "direct_multiphonon_cross_section_at_300_K_cm²": {"HSE06": "under 1e-24", "DD-r²SCAN": "under 1e-24", "HISS": "under 1e-24", "r²SCAN": "under 1e-24"}, "in_HSE06": {"coupling_eV_per_u½Å": 0.007, "coupling_taken_at": "Ga_Hf–Si_Hf(+2)", "Sommerfeld_factor_at_300_K": 18.0}}, "hole_capture": {"reaction": "Ga_Hf–Si_Hf(+1) + h⁺ → Ga_Hf–Si_Hf(+2)", "centre": "repulsive", "energy_released_eV": {"HSE06": 0.59, "DD-r²SCAN": 0.99, "HISS": 1.09, "r²SCAN": 0.0}, "barrier_rests_on_an_extended_curve_in": "HSE06, DD-r²SCAN, HISS and r²SCAN", "barrier_on_the_curves_eV": {"HSE06": 0.08, "DD-r²SCAN": 0.02, "HISS": 0.03}, "Marcus's_barrier_eV": {"HSE06": 0.09, "DD-r²SCAN": 0.03, "HISS": 0.03, "r²SCAN": 0.22}, "absorbed_light_that_frees_the_carrier_eV": {"HSE06": 1.98, "DD-r²SCAN": 2.46, "HISS": 2.67, "r²SCAN": 0.95}, "direct_multiphonon_cross_section_at_300_K_cm²": {"HSE06": 3.9e-17, "DD-r²SCAN": 3.4e-16, "HISS": 2.1e-16, "r²SCAN": 1e-19}, "its_range_among_the_hybrids_in_decades": 0.9, "in_HSE06": {"coupling_eV_per_u½Å": 0.032, "coupling_taken_at": "Ga_Hf–Si_Hf(+2)", "Sommerfeld_factor_at_300_K": 0.016, "coefficient_at_300_K_cm³_per_s": 2.9e-10, "cross_section_cm²": {"150 K": 5.2e-18, "450 K": 1e-16}, "its_activation_energy_near_300_K_eV": 0.07}}, "agreement_between_methods": {"the_level_lies": {"in the gap's lower half": "HSE06, DD-r²SCAN, HISS and r²SCAN"}, "the_lower_barrier_on_the_curves_is": {"the hole's": "HSE06, DD-r²SCAN, HISS and r²SCAN"}, "the_electron's_capture_is": {"inverted": "HSE06, DD-r²SCAN, HISS and r²SCAN"}, "the_hole's_capture_is": {"not inverted": "HSE06, DD-r²SCAN, HISS and r²SCAN"}, "range_of_λ_among_the_hybrids_as_percent_of_its_mean": 21}, "atoms_in_HSE06": {"orbital_that_takes_the_carrier": "By Löwdin's projections at x = 0.5 and one k-point, which can make like atoms differ, it has 58% on O9 (mostly p), 13% on O10 (mostly p) and 12% on O12 (mostly p), and 4% on the half of the atoms that is furthest from the defect.", "bonds_and_near_distances_that_change_most_Å_from_+2_to_+1": ["O11–Ga1 2.061 → 2.291", "O9–Hf3 2.387 → 2.171", "Zr1–O9 2.331 → 2.129", "Zr1–O13 2.228 → 2.361", "Hf1–O8 2.514 → 2.631", "O12–Hf2 2.246 → 2.135"], "columns": "atom | place at x = 0, in Å from the defect's middle | move to x = 1, in Å | moments at x = 0 and 1, in μB | Bader charges likewise", "nearest_atoms": ["Ga1 | 1.30 1.16 -0.05 | -0.08 0.18 -0.11 | 0.01 0.00 | 2.05 2.04", "Si1 | -1.30 -1.16 0.05 | -0.01 0.01 0.01 | 0.02 0.02 | 3.31 3.31", "O1 | -1.02 -2.09 1.51 | 0.00 0.01 0.00 | 0.00 0.00 | -1.49 -1.50", "O2 | -1.19 -0.22 -1.45 | -0.03 0.01 0.01 | 0.53 0.53 | -1.10 -1.10", "O3 | -2.66 -0.24 0.80 | -0.02 -0.01 0.01 | 0.00 0.00 | -1.49 -1.49", "O4 | -2.23 -2.47 -0.79 | 0.00 0.00 0.00 | 0.69 0.70 | -1.01 -1.01", "O5 | -0.18 0.07 0.79 | -0.02 0.03 -0.01 | 0.01 0.02 | -1.45 -1.46", "O6 | 0.03 -2.15 -0.81 | 0.00 0.01 0.00 | 0.23 0.21 | -1.34 -1.35", "O7 | 1.61 2.15 1.60 | 0.01 0.01 -0.04 | 0.00 0.00 | -1.35 -1.35", "O8 | 1.87 -0.06 -1.48 | -0.08 0.09 -0.01 | 0.01 0.01 | -1.37 -1.36", "O9 | 0.23 2.58 -0.99 | -0.06 0.13 -0.02 | 0.73 0.00 | -0.88 -1.36", "O10 | 2.72 2.26 -0.97 | 0.10 -0.01 -0.02 | 0.12 0.00 | -1.31 -1.36", "O11 | 2.42 -0.17 1.05 | 0.00 -0.02 0.00 | 0.00 0.00 | -1.37 -1.36", "Hf1 | 3.72 -1.20 -0.22 | 0.01 0.00 0.02 | 0.00 0.00 | 2.78 2.78", "Hf2 | -4.16 1.20 -0.25 | -0.03 0.01 -0.01 | 0.01 0.01 | 2.79 2.78", "O12 | -2.33 2.26 -1.02 | -0.15 0.00 0.00 | 0.10 0.00 | -1.32 -1.36", "Zr1 | 0.80 3.88 -2.84 | -0.03 -0.07 0.11 | 0.00 0.00 | 2.75 2.75", "Hf3 | -1.58 3.93 -0.19 | 0.06 -0.08 -0.05 | 0.00 0.00 | 2.77 2.78", "O13 | 2.36 4.89 -4.06 | 0.02 0.01 0.00 | 0.00 0.00 | -1.38 -1.38", "O14 | 5.43 2.84 -1.00 | 0.04 0.02 0.01 | 0.01 0.00 | -1.38 -1.38", "O15 | -5.04 2.85 -1.01 | -0.06 0.00 -0.01 | 0.01 0.00 | -1.38 -1.38"]}, "curves_in_HSE06": {"columns": "x | Q in u½Å | the cell's energy in eV above its own minimum, of Ga_Hf–Si_Hf(+2) | of Ga_Hf–Si_Hf(+1). Brackets mark a point that the curve leaves out, as one charge's electrons are changing their state there or before it, and a dash one that wasn't obtained.", "points": ["-1.55 | -5.06 | 2.628 | –", "-1.16 | -3.81 | 1.419 | –", "-0.78 | -2.55 | 0.613 | –", "-0.39 | -1.28 | 0.150 | (1.580)", "0.00 | 0.00 | 0.000 | 1.106", "0.25 | 0.82 | 0.058 | 0.643", "0.50 | 1.64 | 0.223 | 0.294", "0.75 | 2.46 | 0.471 | 0.076", "1.00 | 3.27 | (0.725) | 0.000", "1.34 | 4.40 | (0.931) | 0.154", "1.67 | 5.47 | – | 0.619", "1.99 | 6.52 | – | 1.421", "2.31 | 7.57 | – | 2.625"]}, "host_crystal": {"primitive_cell_Å": ["0.0000 5.0511 0.0000", "-0.0077 0.0000 5.0781", "5.2654 0.0000 -0.0080"], "supercell_matrix": [[-2, 1, -1], [1, -2, -1], [-1, -2, 1]], "nearest_image_Å": 12.5, "means_over_directions_in_r²SCAN": {"optical_permittivity": 4.88, "static_permittivity": 23.6, "mean_longitudinal_optical_phonon_meV": 83}, "masses_of_one_band_and_valley_in_HSE06": {"electron": {"density_of_states": 1.8, "harmonic_mean": 1.8}, "hole": {"density_of_states": 2.5, "harmonic_mean": 1.7}}}, "notes_on_the_results": {"notes_with_values_in_HSE06_unless_they_name_another_method": ["The search for starts, in HSE06 or r²SCAN, met a state well under its own lowest Ga_Hf–Si_Hf(+2), at this charge or another, in which the host had rearranged further or another defect had formed. That state wasn't taken as a start.", "In the search for starts Ga_Hf–Si_Hf(+2) had another spin within 0.1 eV, so its spin is undecided.", "This Ga_Hf–Si_Hf(+1) lies 0.04 eV above the lowest that was found at that charge. The level between the two charges' lowest states is at 0.54 eV from the valence band's edge.", "The search for starts, in HSE06 or r²SCAN, met a state well under its own lowest Ga_Hf–Si_Hf(+1), at this charge or another, in which the host had rearranged further or another defect had formed. That state wasn't taken as a start.", "When the lowest Ga_Hf–Si_Hf(+1) was given a hole, it relaxed to a state 0.14 eV above the lowest Ga_Hf–Si_Hf(+2).", "With no defect, this host traps two holes in HSE06 as an O–O bond, and this level is little deeper than that, if at all. "]}, "run_times": ["HSE06 relaxation and search for lower electronic states in our DFT code, 4 runs (144 atoms): 44 to 60 s each on one H100.", "HSE06 in our DFT code: both charges' relaxations, the points of both curves, and the searches for lower electronic states (144 atoms): 290 s on one H100.", "HSE06 relaxation of the perfect supercell, and band edges in the primitive cell, in our DFT code (144 atoms): 24 s on one H200.", "HSE06 electron–phonon couplings with the band edges in our DFT code (144 atoms): 207 s on one H100.", "DD-r²SCAN in our DFT code: both charges' relaxations, the points of both curves, and the searches for lower electronic states (144 atoms): 425 s on one H100.", "DD-r²SCAN relaxation of the perfect supercell, and band edges in the primitive cell, in our DFT code (144 atoms): 24 s on one H200.", "HISS in our DFT code: both charges' relaxations, the points of both curves, and the searches for lower electronic states (144 atoms): 456 s on one H100.", "HISS relaxation of the perfect supercell, and band edges in the primitive cell, in our DFT code (144 atoms): 34 s on one H200.", "r²SCAN in our DFT code: both charges' relaxations, the points of both curves, and the searches for lower electronic states (144 atoms): 1,347 s on 32 vCPUs (Intel Xeon 6975P-C).", "r²SCAN relaxation of the perfect supercell, and band edges in the primitive cell, in our DFT code (144 atoms): 17 s on 32 vCPUs (AMD EPYC)."]}